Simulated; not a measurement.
{"formula": "Ni2B", "space_group": "C2/m", "property": "orbital make-up of the electronic states", "method": {"name": "r²SCAN, with Löwdin's projections of the states", "program": "our DFT code", "known_error": "In our tests on 61 crystals, our DFT code and VASP agreed within 0.05 eV on a centre and 1 point on a share nine times in ten, but another choice of orbitals often changes a share by 10 to 60% of itself, and typically moves a centre by 0.1 eV, or by 0.3 for an early metal's d and 0.7 for a metal's p."}, "notes": ["Our DFT code projects the states on free atoms' orbitals, made orthogonal by Löwdin's method, and our own script averages over energy, so counts and shares are approximate.", "A shell's centre is the mean energy of the middle 80% of its filled states, over all its element's atoms, and its marks are the means around their 10% and 90% points. Its count includes its share of the bonds, so a formally empty shell has one too.", "Energies are from the Fermi level, and states are counted down to −12 eV, or −17 for B 2p. A shell may have gaps between its marks, so its centre is a mean and needn't be a level. Weight in a distant band can pull a mark far out, and the centre too.", "Densities of states are of both spins, and are converged to about 5%, except beside narrow peaks and in dips. Those at the Fermi level are averaged over about 0.1 eV, so beside a steep edge they take in its tail.", "The rest of the states lies in shells that aren't named, such as most elements' outer s, or in no orbital, as between the atoms. Most metals' empty p shells aren't projected on, so their neighbours' counts and shares take in part of that weight."], "values": {"filled_shells": {"Ni 3d": {"electrons_per_atom": 8.8, "centre_eV": -2.21, "lower_mark_eV": -4.4, "upper_mark_eV": -0.7}, "B 2p": {"electrons_per_atom": 2.7, "centre_eV": -5.82, "lower_mark_eV": -10.1, "upper_mark_eV": -2.3}}, "states_at_the_fermi_level_per_eV_per_atom": 0.43, "mean_states_per_eV_per_atom_in_ranges_from_the_fermi_level": {"−1.5 to 0 eV": 1.53, "−0.3 to 0 eV": 0.49, "0 to 0.3 eV": 0.37, "0 to 1.5 eV": 0.36}, "shares_at_the_fermi_level_percent": {"Ni 3d": 77, "B 2p": 13, "the rest": 10}, "states_at_the_fermi_level_per_eV_per_atom_of_its_element": {"Ni 3d": 0.5, "B 2p": 0.17}}, "structure": {"cell": {"a": 9.437, "b": 2.892, "c": 3.975, "beta": 100.95}, "sites": [["Ni", "4i", 0.0782, 0, 0.2881], ["Ni", "4i", 0.3488, 0, 0.1729], ["B", "4i", 0.2707, 0, 0.6426]], "relaxed_in": "r²SCAN", "starting_structure": "a calculated one from the Alexandria database"}, "ground_state": {"method": "r²SCAN", "program": "our DFT code", "energy_above_hull_meV_per_atom": 62, "magnetic_order": "none"}, "notes_on_the_results": {"notes": ["Within 1.5 eV of the Fermi level the density of states, per eV and atom and averaged over about 0.1 eV, is highest (2.91) at −1.15 eV. It stays above half of that from −1.43 to −0.58 eV. Within 1.5 eV of the Fermi level it is lowest (0.32) at +0.45 eV.", "The remaining notes are on the crystal's structure and ground state.", "The crystal lies 62 meV per atom above another structure of this formula, a measured one (COD 1511265) in space group I4/mcm."]}, "run_times": {"this_property": ["Our DFT code, r²SCAN single point with density of states (6 atoms, 1,521 k-points, 9,792-point k-mesh for the density of states): 30 s on 16 vCPUs (AMD EPYC)."]}}